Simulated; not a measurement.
{"formula": "Ba4LaZr3O12", "space_group": "Im-3m", "property": "Bader charges", "method": {"name": "r²SCAN, with Bader's analysis of the density", "program": "our DFT code", "known_error": "In our tests on over 100 crystals, our DFT code's and VASP's mean charges of an element differed by 0.01 e in the median, and by about 0.3 e at most, in perchlorates, where our DFT code's match a calculation with all the electrons."}, "notes": ["Sites are numbered by element in the order of the structure's list, and are given only where an element's atoms differ by 0.05 e or more.", "A Bader charge is not an oxidation state: in a salt it's usually smaller, and in an alloy it also counts how the atoms share the space.", "Our own script averages the atoms' charges, and gives any maximum of the density on a bond between two like atoms of a non-metal or metalloid to those atoms.", "Electrons between the atoms, as in an electride, count as an atom's unless the density has a maximum there.", "The remaining notes are on the crystal's structure and ground state.", "Without a U, r²SCAN can turn an insulating oxide or halide with moments into a metal.", "r²SCAN can give a metal moments that are too large, or that the real one lacks, and can choose the wrong order."], "caution": "The crystal's structure or ground state is in some doubt; see the notes after the results.", "structure": {"cell": {"a": 8.61}, "sites": [["Ba", "8c", 0.25, 0.25, 0.25], ["La", "2a", 0, 0, 0], ["Zr", "6b", 0, 0.5, 0.5], ["O", "12d", 0.25, 0, 0.5], ["O", "12e", 0.2651, 0, 0]], "relaxed_in": "r²SCAN", "starting_structure": "a calculated one from the Alexandria database"}, "values": {"mean_charges_e": {"Ba": 1.59, "La": 2.08, "Zr": 2.63, "O": -1.36}, "charges_of_unlike_sites_e": {"O1": -1.41, "O2": -1.32}, "mean_basin_volumes_Å3": {"Ba": 23.9, "La": 16.3, "Zr": 10.0, "O": 14.8}}, "ground_state": {"method": "r²SCAN", "program": "our DFT code", "energy_above_hull_meV_per_atom": 102, "magnetic_order": "ferromagnetic", "kind_of_order_is_decided_in_this_method": false}, "notes_on_the_results": {"notes": ["The remaining notes are on the crystal's structure and ground state.", "The magnetic order is undecided, since a rougher run with opposed spins, which are slight within the atomic spheres, ended near or below parallel spins and wasn't followed up.", "The ground state's Fermi level lies about 0.2 eV below a gap of about 3.8 eV, with 1 hole between them for every 20 atoms. A functional without exact exchange, or a high symmetry, can spread out a carrier that the real crystal traps."]}, "run_times": {"this_property": ["Our DFT code, r²SCAN single point with Bader charges (20 atoms, 7×7×7 k-mesh, spin-polarised): 36 s on 16 vCPUs (Intel Xeon)."]}}